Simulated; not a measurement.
{"formula": "CoRuAl2", "space_group": "P4/mmm", "property": "optical response and colour of a metal", "method": {"name": "r²SCAN", "program": "dft", "known_error": "In our tests on 21 metals, its reflectance near 633 nm missed the measured one by 4 percentage points in the median, but by 19 to 28 in copper, TiN and AuAl₂, and in an earlier test by 38 in VN."}, "notes": ["The spectrum is that of independent particles, without local fields or spin–orbit coupling. The free electrons' damping isn't calculated, but taken as 0.1 eV. The transitions between bands are smeared by 0.1 eV, and their lifetimes, which would smooth peaks and dips, are left out.", "A reflectance is a flat surface's at normal incidence, and the colour is that of its mirror reflection in daylight. They and ε are means over polarisations. The film is free-standing and has that mean ε, and the sunlight is AM1.5G. The sphere is far smaller than the wavelength, and a value for a range is a mean over photon energy.", "These are the figures of the magnetic order that is given, and can change much with that order. The plasma energy and colour can be far off if the moments are false. Its magnetic order, with its orbitals, has less symmetry than the structure, and so adds to any difference between polarisations. Domains, or warmth, would average that part out.", "The lowest plasmon is taken as the first energy at which ε₁ rises through zero with an ε₂ under 2, or under 5 if that zero is sharp. The strongest peak of energy loss can lie far higher. Over 8 eV ε₁ often grazes zero, so the plasmon can be many eV wide, and another zero could have counted. Its energy hasn't been tested against measurement.", "The remaining notes are on the crystal's structure and ground state.", "r²SCAN puts the magnetic metals Cr, Fe and Co too low in energy beside many of their compounds, so one that has been made can seem unstable, most of all where that element is among its competing phases."], "caution": "The crystal's structure or ground state is in some doubt; see the notes after the results.", "structure": {"cell": {"a": 2.928, "c": 5.797}, "sites": [["Co", "1a", 0, 0, 0], ["Ru", "1b", 0, 0, 0.5], ["Al", "2h", 0.5, 0.5, 0.2423]], "relaxed_in": "r²SCAN", "starting_structure": "a calculated one from the Open Quantum Materials Database"}, "values": {"unscreened_plasma_energy_of_free_electrons_eV": 4.82, "polarisation_of_plasmon_and_onset": "across c", "lowest_plasmon_eV": 21.11, "interband_onset_eV": null, "reflectance_percent": {"450 nm": 39, "550 nm": 46, "633 nm": 50, "650 nm": 51}, "permittivity_at_633_nm": {"ε1": -2.1, "ε2": 12}, "interband_ε2": {"0.5 eV": 46, "0.75 eV": 29, "1 eV": 26, "1.25 eV": 24, "1.5 eV": 16, "2 eV": 12, "3 eV": 9.7, "5 eV": 5.8}, "plasmonic_quality_−ε1/ε2_at_633_nm": 0.17, "colour_CIELAB": {"L*": 74, "a*": 1, "b*": 7, "C*": 7}, "sunlight_absorbed_by_an_opaque_piece_percent": 43, "daylight_through_a_10_nm_film_percent": 36, "width_of_hyperbolic_range_eV": null, "absorption_of_a_small_sphere_in_water_um2_per_um3": {"400 to 700 nm": 21, "700 to 1350 nm": 7.2}, "mean_interband_ε2_from_800_to_2500_nm": 26}, "ground_state": {"method": "r²SCAN", "program": "dft", "energy_above_hull_meV_per_atom": 27, "magnetic_order": "antiferromagnetic"}, "notes_on_the_results": {"notes": ["The free electrons' plasma energy is 4.82 eV (5.1 across c and 4.3 along c). The plasmon is given for light polarised across c, where the crystal conducts best. That polarisation's ε₁ first rises through zero at 2.51 eV, but with an ε₂ of 10 that is too damped to count as a plasmon. The lowest zero that is sharp, or has little loss, is the plasmon at 21.11 eV.", "For light polarised across c, the ε₂ of the transitions between bands is already over 1 at 0.3 eV, the lowest energy that is looked at, so no onset is given. A clear window, in which it stays under 1 just above the plasmon, is looked for only where the plasmon lies under 5 eV.", "At 633 nm, by axis, ε is −3.3 + 12i across c and 0.22 + 12i along c. Depending on the polarisation, the reflectance runs from 45 to 59%, a contrast of 14 points.", "Between 0.5 and 5 eV, a small sphere of it in water absorbs with its most prominent peak at 4.28 eV, where its cross-section for each volume is 49 μm² per μm³ and ε is 0.70 + 6.4i for the polarisation that absorbs most. The sphere's plasmon needs ε₁ near −3.5 and a small ε₂.", "From 1.94 eV to 2.60 eV, ε₁ is negative for one polarisation and positive for another, and that is the widest of several such stretches. But to count as hyperbolic it has to be larger in size than ε₂ in both, and no such range is 0.05 eV wide. Within that stretch it comes nearest at 2.16 eV, where ε is −1.6 + 12i across c and 1.2 + 12i along c.", "The order of its spins splits polarisations that the structure makes alike, so its contrast between polarisations and any hyperbolic range may owe something to that order, and aren't given as values.", "The remaining notes are on the crystal's structure and ground state.", "The crystal lies 27 meV per atom above another structure of this formula, one from the Materials Project in space group Fm-3m.", "DFT often gives a metal weak moments that the real one lacks, so this one's may not be real.", "In its magnetic order, a distortion strains the crystal by up to 0.7%, which is averaged out in the structure that is given."]}, "run_times": {"this_property": ["r²SCAN single point with independent-particle optics (8 atoms, 2,048 k-points, 93 bands, k·p interpolation between the k-points, spin-polarised): 66 s on 16 vCPUs (AMD EPYC)."]}}